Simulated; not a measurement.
{"formula": "La2MnCu3Ge4", "space_group": "P-4m2", "property": "Bader charges", "method": {"name": "r²SCAN, with Bader's analysis of the density", "program": "our DFT code", "known_error": "In our tests on over 100 crystals, our DFT code's and VASP's mean charges of an element differed by 0.01 e in the median, and by about 0.3 e at most, in perchlorates, where our DFT code's match a calculation with all the electrons."}, "notes": ["Sites are numbered by element in the order of the structure's list, and are given only where an element's atoms differ by 0.05 e or more.", "A Bader charge is not an oxidation state: in a salt it's usually smaller, and in an alloy it also counts how the atoms share the space.", "Our own script averages the atoms' charges, and gives any maximum of the density on a bond between two like atoms of a non-metal or metalloid to those atoms.", "Electrons between the atoms, as in an electride, count as an atom's unless the density has a maximum there.", "The remaining notes are on the crystal's structure and ground state.", "r²SCAN can give a metal moments that are too large, or that the real one lacks, and can choose the wrong order."], "structure": {"cell": {"a": 4.268, "c": 10.198}, "sites": [["La", "2g", 0, 0.5, 0.2565], ["Mn", "1a", 0, 0, 0], ["Cu", "1b", 0.5, 0.5, 0], ["Cu", "2g", 0, 0.5, 0.6237], ["Ge", "1c", 0.5, 0.5, 0.5], ["Ge", "1d", 0, 0, 0.5], ["Ge", "2g", 0, 0.5, 0.8644]], "relaxed_in": "r²SCAN", "starting_structure": "a calculated one from the Alexandria database"}, "values": {"mean_charges_e": {"La": 1.54, "Mn": 0.52, "Cu": -0.28, "Ge": -0.69}, "charges_of_unlike_sites_e": {"Cu1": -0.21, "Cu2": -0.31, "Ge1": -0.41, "Ge2": -0.41, "Ge3": -0.97}, "mean_basin_volumes_Å3": {"La": 21.7, "Mn": 14.2, "Cu": 15.1, "Ge": 20.7}}, "ground_state": {"method": "r²SCAN", "program": "our DFT code", "energy_above_hull_meV_per_atom": 30, "magnetic_order": "ferromagnetic"}, "run_times": {"this_property": ["Our DFT code, r²SCAN single point with Bader charges (10 atoms, 512 k-points, spin-polarised): 48 s on 16 vCPUs (AMD EPYC)."]}}